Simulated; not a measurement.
{"formula": "CaAgSbTe3", "space_group": "P2_1/m", "property": "refractive index and optical absorption", "method": {"name": "r²SCAN+rVV10 by independent particles, moved to HSE06's gap, without excitons, local fields, phonons or spin–orbit coupling", "program": "dft", "known_error": "In our tests on 54 crystals with direct gaps over 1.2 eV, it missed the refractive index measured below the gap by 3% on average, while Abbe numbers were about a quarter too high, and absorption near the edge was often only half the measured."}, "notes": ["If p, d or f levels of Sb and Te form a band edge, spin–orbit coupling mixes them, which can brighten a weak or forbidden transition, though not one that parity forbids, and can shrink the spread between polarisations.", "The onsets share the error of HSE06's gap. In our tests on 80 compounds of Cu or Ag, HSE06 missed the measured gap by 0.35 eV on average, and was usually too narrow.", "Coordinates of k are in the reciprocal axes of the conventional cell.", "The remaining notes are on the crystal's structure and ground state.", "r²SCAN+rVV10 puts Cu's and Ag's filled d levels too high, so such a compound's gap is typically 0.6 to 1.1 eV too narrow, and can close.", "With spin–orbit coupling a gap in r²SCAN+rVV10 is usually too narrow, so it needn't be nearer the real one than the gap without."], "caution": "Some of these results are doubtful; see the notes after them.", "values": {"refractive_index_at_long_wavelengths": 3.81, "electronic_permittivity": 14.5, "refractive_index_at_589_nm": 4.94, "refractive_index_at_589_nm_by_polarisation": {"along b": 4.67, "at 26° from a": 4.55, "at 14° from c": 5.59}, "birefringence_at_long_wavelengths": 0.228, "birefringence_at_589_nm": 1.039, "abbe_number": null, "onset_of_direct_absorption_at_1_per_μm_eV": 1.45, "onset_above_band_gap_eV": 0.24, "onset_of_direct_absorption_at_10_per_μm_eV": 1.71, "direct_absorption_at_589_nm_per_μm": 25, "efficiency_of_an_ideal_solar_cell_0.5_μm_thick_by_direct_absorption_percent": 26.3}, "structure": {"cell": {"a": 8.771, "b": 4.334, "c": 9.632, "beta": 102}, "sites": [["Ag", "2e", 0.0758, 0.25, 0.0797], ["Ca", "2e", 0.1802, 0.25, 0.7575], ["Sb", "2e", 0.6698, 0.25, 0.6532], ["Te", "2e", 0.0972, 0.25, 0.3831], ["Te", "2e", 0.5792, 0.25, 0.3379], ["Te", "2e", 0.7372, 0.25, 0.9901]], "relaxed_in": "r²SCAN+rVV10", "starting_structure": "a calculated one from the Alexandria database"}, "ground_state": {"method": "r²SCAN+rVV10", "program": "dft", "energy_above_hull_meV_per_atom": 73, "magnetic_order": "none"}, "notes_on_the_results": {"notes": ["Every transition is moved up by 0.30 eV, which makes the least direct gap 1.34 eV, as in HSE06. The band gap in HSE06 is 1.22 eV, and without phonons nothing is absorbed between the two.", "The transition across r²SCAN+rVV10's least direct gap, at a point near k = (0.53, 0, −0.25), is weak: its Kane energy 2|p|²/m is 0.02 eV, as a mean over polarisations. The first transition at that point whose mean Kane energy is 1 eV or more lies 0.11 eV higher.", "Some polarisation reaches 1 per μm at 1.41 eV, and at 1.62 eV all of them do, a spread of 0.21 eV. The first polarisation lies along a and the last nearly perpendicular to the ab plane, 87° apart.", "Up to 8 eV, the mean ε₂, smoothed by 0.1 eV, has a peak of 27 at 2.8 eV.", "Light of 589 nm lies above the direct gap, so the index there is the real part of a complex one, which we haven't tested and which can change fast with the wavelength. The mean index rises by 0.1119 from 656 to 486 nm, for an Abbe number of 35.2, which doesn't count, since the crystal absorbs at or near those wavelengths.", "Sunlight (AM1.5G) offers 39.2 mA/cm² above the band gap of 1.22 eV, of which a film 500 nm thick on a mirror, with no reflection at its front, absorbs 31.2 by direct transitions. With only the radiative loss of a perfect absorber with that gap, a film's efficiency would be 26.3%.", "Spin–orbit coupling, which is left out, narrows the least direct gap by 0.32 eV, and may move the onsets by as much. A solar cell's efficiency could be far from this one."]}, "run_times": {"this_property": ["HSE06 single point with band energies (12 atoms, 48 k-points, bands at 6 k-points): 38 s on 16 vCPUs (AMD EPYC).", "HSE06 single point (12 atoms, 48 k-points): 19 s on 16 vCPUs (AMD EPYC).", "r²SCAN+rVV10 single point with independent-particle optics (12 atoms, 90 k-points, 45-point k-mesh for the optics, 166 bands, k·p interpolation between the k-points): 29 s on 16 vCPUs (AMD EPYC).", "r²SCAN+rVV10 single point with independent-particle optics (12 atoms, 90 k-points, 1 k-point for the optics, 30 empty bands): 18 s on 16 vCPUs (AMD EPYC).", "Together these used 28 vCPU-minutes."]}}